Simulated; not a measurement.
{"formula": "BaAgTeF", "space_group": "P4/nmm", "property": "point defect", "of": {"defect": "Ba on Ag's site"}, "method": {"name": "DD-RSH-CAM supercell at one k-point, with the atoms held where r²SCAN+rVV10 left them after a search in PBEsol, and corrected for its size", "program": "VASP 6.6.1, with our DFT code for the band gap and the permittivities, and pydefect 0.10.1 for the correction"}, "notes": ["Charges from +1 to −3 were calculated, in a supercell of 48 atoms whose images lie 10.1 Å apart. There, at one mean-value k-point, away from Γ, VASP relaxed 19 defect structures with PBEsol, and then, with r²SCAN+rVV10, the best at each charge that the defect held. A relaxation stops, often at its first step in the second functional, once it is predicted to gain under 4 meV more in the first or 8 meV in the second, and that gain is counted. One that runs out of steps may have up to 50 meV left. The size correction (after Kumagai and Oba) uses a static permittivity of 12.3 to 13.2 by axis.", "VASP then ran DD-RSH-CAM on four of the defect's structures and on the perfect cell, with the atoms held. Those are the states that were stable in r²SCAN or might become so, and the hybrid hasn't tested any other charge. The valence-band top is the perfect cell's highest level, moved by r²SCAN's step from its k-point to the true top, and the gap of 3.1 eV is DD-RSH-CAM's by our DFT code. These values leave out spin–orbit coupling, which narrows the ground state's gap by 0.20 eV. DD-RSH-CAM's share of exact exchange falls from 100% at short range to 18% at long range, which is the inverse of the crystal's electronic permittivity, and is half way between at 0.4 Å.", "This Ba has its usual valence at a charge of +1, so at −1 and −2 the last electrons may be trapped on the host's atoms beside it. Only the nearest neighbours are listed, so longer bonds may be left out.", "In our tests on seven alkali halides, DD-RSH-CAM's gap was within 0.45 eV of the measured one in five, and 0.8 and 1.3 eV too wide in the two fluorides. So this gap may be too wide, and levels may lie nearer one edge or both than is given.", "The remaining notes are on the crystal's structure and ground state.", "r²SCAN+rVV10 puts Cu's and Ag's filled d levels too high, so such a compound's gap is typically 0.6 to 1.1 eV too narrow, and can close.", "With spin–orbit coupling a gap in r²SCAN+rVV10 is usually too narrow, so it needn't be nearer the real one than the gap without."], "caution": "Some of these results are doubtful; see the notes after them.", "values": {"host_band_gap_eV": 3.11, "stable_charges": null, "transition_levels": [{"charges": "+1/-1", "above_valence_band_eV": null, "below_conduction_band_eV": null}, {"charges": "-1/-2", "above_valence_band_eV": null, "below_conduction_band_eV": null}]}, "structure": {"origin_choice": 2, "cell": {"a": 4.529, "c": 9.544}, "sites": [["Ag", "2a", 0.75, 0.25, 0], ["Ba", "2c", 0.25, 0.25, 0.3538], ["Te", "2c", 0.25, 0.25, 0.8129], ["F", "2b", 0.75, 0.25, 0.5]], "relaxed_in": "r²SCAN+rVV10", "starting_structure": "a calculated one from the Materials Project"}, "ground_state": {"method": "r²SCAN+rVV10", "program": "our DFT code", "energy_above_hull_meV_per_atom": 0, "magnetic_order": "none"}, "notes_on_the_results": {"notes": ["As the Fermi level rises through the gap, the defect's charge seems to go from +1 to −1, then −2. (+1/−1) isn't settled: at a charge of 0, the search for a trapped electron found only one that has at most a quarter of its orbital on any one atom, and whose depth this method can't give. Such a carrier can still be a small polaron that one atom shares with its neighbours. By r²SCAN or r²SCAN+rVV10, with the self-interaction taken out, most that we examined had over two thirds of their orbital on seven atoms. Whatever that state's energy, the charges +1 and −1 cross 2.51 eV above the valence-band top and 0.60 eV below the conduction-band bottom, so the donor level is at least that deep. The charge of −1 may not be stable at all, since the state at a charge of 0 may lie lower. (−1/−2) isn't settled, and came out 2.96 eV above the valence-band top and 0.14 eV below the conduction-band bottom.", "Counting from the valence-band top, the study from r²SCAN+rVV10's energies, in HSE06's gap of 2.5 eV, has (+1/−1) unsettled at 2.04 eV; (−1/−2) at 2.52 eV. That puts (−1/−2) 0.00 eV below HSE06's conduction-band bottom. Not all of that study's levels are settled.", "At a charge of +1, it has 4 Te at 3.12 to 3.17 Å and 4 Ag at 3.40 to 3.50 Å, where Ag had 4 Te at 2.88 Å and 4 Ag at 3.20 Å. At a charge of −1, it has 4 Te at 3.14 to 3.23 Å and 5 Ag at 3.27 to 3.55 Å, where Ag had 4 Te at 2.88 Å and 4 Ag at 3.20 Å, and lies 0.4 Å off the site, and one Ag atom has moved 0.9 Å towards the defect's site. At a charge of −2, with one unpaired electron and 49% of the atoms' spin on two Ag and one Ba, it has 4 Te at 3.11 to 3.25 Å and 5 Ag at 3.22 to 3.58 Å, where Ag had 4 Te at 2.88 Å and 4 Ag at 3.20 Å, and lies 0.5 Å off the site, and one Te atom has moved 1.0 Å away from the defect's site.", "That near the conduction-band bottom, and at so high a charge, (−1/−2) may not lie in the gap at all, given the error of the correction for the cell's size."], "on_the_method": {"known_error": "This sort of defect wasn't checked systematically, but donors' levels deeper than 0.1 eV were 0.4 eV from measured ones on average, and anion vacancies' 0.2 eV."}}, "run_times": {"this_property": ["Our DFT code, r²SCAN DFPT permittivity and Born charges with their ground state (8 atoms, 72 k-points, further k-points of its own for the field's response): 64 s on 4 vCPUs (AMD EPYC).", "Our DFT code, RPA@r²SCAN dielectric matrix at one q-point with its ground state (8 atoms, 4 k-points, 817 empty bands, 150 eV screening cutoff): 14 s on 16 vCPUs (AMD EPYC).", "Our DFT code, DD-RSH-CAM single point (8 atoms, 75 k-points): 40 s on 16 vCPUs (AMD EPYC).", "Our DFT code, DD-RSH-CAM's screened stand-in single point with band energies (8 atoms, 75 k-points, bands at 2 k-points): 56 s on 16 vCPUs (AMD EPYC).", "Our DFT code, r²SCAN single point, 2 runs (8 atoms): 11 s (75 k-points) and 11 s (192 k-points) on 4 vCPUs (AMD EPYC).", "Our DFT code, r²SCAN single point with band energies, 2 runs (8 atoms, 75 k-points): 9 s (bands at 3 k-points) and 17 s (bands at 58 k-points) on 4 vCPUs (AMD EPYC).", "Our DFT code, HSE06 single point with band energies (8 atoms, 75 k-points, bands at 2 k-points): 44 s on 16 vCPUs (AMD EPYC).", "Our DFT code, r²SCAN single point with band energies (8 atoms, 147 k-points, bands at 4 k-points): 9 s on 4 vCPUs (AMD EPYC).", "Our DFT code, r²SCAN DFPT Γ-point phonons, permittivity and Born charges with their ground state (8 atoms, 72 k-points, further k-points of its own for the field's response): 36 s on 16 vCPUs (AMD EPYC).", "pydefect, finite-size charge corrections, 34 runs: 2 to 3 s each on 4 vCPUs, summing to 76 s.", "Its runs, timed or not, include those on the perfect crystal, and the semilocal search for the defect's structures."]}}